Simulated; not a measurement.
{"formula": "BaPtSi3", "space_group": "I4mm", "property": "surface energy and work function", "of": {"face": "(1 0 0)", "termination": "BaPtSi3, with BaPtSi3 at 2.21 Å beneath it as cut"}, "method": {"name": "r²SCAN on a slab", "program": "dft", "known_error": "In our r²SCAN tests, work functions were 0.2 eV too low on average and up to 0.7 (37 faces of 16 crystals), and five elements' mean surface energies within 21% of measurement; compounds' are untested."}, "notes": ["The surface stress is rough: in our test on one face of a metal, it went from 0.8 to 1.9 N/m with the mesh and the thickness.", "The cut breaks 17.9 Ba–Si (3.31 to 3.40 Å), 9.0 Ba–Pt (3.47 Å), 4.5 Pt–Si (2.46 Å) and 4.5 Si–Si (2.61 Å) bonds per nm², for the two new faces together.", "The slab is bare and stoichiometric. A learned potential (PET-OMat) chose its cut and starting positions, from which r²SCAN relaxed it. A reconstruction may have been missed, and no other thickness was tried.", "The values leave out spin–orbit coupling."], "structure": {"cell": {"a": 4.423, "c": 10.081}, "sites": [["Ba", "2a", 0, 0, 0], ["Pt", "2a", 0, 0, 0.3513], ["Si", "2a", 0, 0, 0.6074], ["Si", "4b", 0, 0.5, 0.2444]], "relaxed_in": "r²SCAN", "starting_structure": "a calculated one from the Materials Project", "slab": {"atoms": 30, "thickness_A": 13.3, "surface_cell": {"a": 4.42, "b": 10.08, "gamma": 90.0}}}, "values": {"surface_energy_J_per_m2": 0.85, "work_function_eV": 3.55, "tensile_surface_stress_averaged_over_directions_N_per_m": 1.7, "outer_atoms_move_out_from_slab_middle_A": {"Si": {"least": -0.18, "greatest": 0.02}, "Ba": 0.21, "Pt": -0.23}}, "ground_state": {"method": "r²SCAN", "program": "dft", "energy_above_hull_meV_per_atom": 14, "magnetic_order": "none"}, "run_times": {"this_property": ["The learned potential PET-OMat, first guess at the structure, which DFT may not use (5 atoms): 10 s on 4 vCPUs (AMD EPYC).", "The learned potential PET-OMat, screening and relaxations of candidate slabs, 4 runs (at most 112 atoms): from 25 s (1 face) to 3.8 min (12 faces) on 16 vCPUs (AMD EPYC), summing to 5.2 min.", "r²SCAN relaxation in a fixed cell, 5 runs (cell with vacuum, 5 steps): from 13 s (15 atoms, 81 k-points) to 79 s (40 atoms, 35 k-points) on 16 vCPUs (AMD EPYC), summing to 3.5 min.", "r²SCAN single point, 6 runs: from 23 s (10 atoms, 1,053 k-points) to 75 s (40 atoms, 70 k-points, cell with vacuum) on 16 vCPUs (AMD EPYC), summing to 4.4 min.", "r²SCAN single point, 4 runs: from 27 s (5 atoms, 13×13×13 k-mesh) to 53 s (5 atoms, 2,340 k-points) on 4 vCPUs (AMD EPYC), summing to 2.9 min.", "Together these used 3.7 vCPU-hours.", "These runs were for 5 cuts of its faces together."]}}